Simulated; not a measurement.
{"formula": "SrAlSiH", "space_group": "P3m1", "property": "surface energy and band edges", "of": {"face": "(0 1 -1 1)", "terminations": ["Al, with Sr at 0.37 Å beneath it as cut", "H, with Si at 0.32 Å beneath it as cut"]}, "method": {"name": "r²SCAN on a slab", "program": "dft"}, "notes": ["The cut breaks 3.8 Al–Si (2.48 Å), 3.8 Sr–H (2.50 Å) and 3.8 Sr–Si (3.30 Å) bonds per nm², besides 3.8 Sr–Al (3.34 Å) contacts, for the two new faces together.", "The slab's two sides differ, so its energy and stress are their means, and any pair of numbers is in the order of the terminations.", "The slab is bare and stoichiometric. A learned potential (PET-OMat) chose its cut."], "caution": "Some of these results are doubtful; see the notes after them.", "structure": {"cell": {"a": 4.217, "c": 4.973}, "sites": [["Sr", "1a", 0, 0, 0], ["Al", "1b", "1/3", "2/3", 0.459], ["Si", "1c", "2/3", "1/3", 0.5534], ["H", "1b", "1/3", "2/3", 0.1099]], "relaxed_in": "r²SCAN", "starting_structure": "a calculated one from the Materials Project", "slab": {"atoms": 28, "thickness_A": 20.6, "surface_cell": {"a": 4.22, "b": 6.52, "gamma": 108.9}}}, "values": {"mean_surface_energy_J_per_m2": null, "ionisation_energy_eV": null, "electron_affinity_eV": null}, "ground_state": {"method": "r²SCAN", "program": "dft", "energy_above_hull_meV_per_atom": 0, "magnetic_order": "none"}, "notes_on_the_results": {"notes": ["As cut, the slab has an electric field inside, from a polar cut or from charge that passes between its sides, and it wasn't relaxed. Another termination of this face needn't have one. Such a field tilts a slab's levels, and makes its energy depend on its thickness. So its figures are unreliable, and none is given as a value.", "The remaining notes are on the crystal's structure and ground state.", "At its size, the gap in r²SCAN is typically 20 to 40% too narrow, by our tests, and can be under half the real one."], "on_the_method": {"known_error": "None applies, since it gives no value."}}, "run_times": {"this_property": ["The learned potential PET-OMat, first guess at the structure, which DFT may not use (4 atoms): 10 s on 4 vCPUs (Intel Xeon).", "The learned potential PET-OMat, screening and relaxations of candidate slabs, 5 runs (at most 128 atoms): from 22 s (1 face) to 2.4 min (14 faces) on 16 vCPUs (AMD EPYC), summing to 4.5 min.", "r²SCAN single point, 17 runs: from 5 s (4 atoms, 384 k-points) to 2.1 min (4 atoms, 3,887 k-points) on 4 vCPUs, summing to 12 min.", "r²SCAN single point, 15 runs: from 14 s (24 atoms, 42 k-points, cell with vacuum) to 4.2 min (56 atoms, 65 k-points, cell with vacuum) on 16 vCPUs, summing to 16 min.", "r²SCAN relaxation in a fixed cell, 7 runs (cell with vacuum): from 17 s (16 atoms, 30 k-points, 4 steps) to 81 s (28 atoms, 81 k-points, 5 steps) on 16 vCPUs, summing to 4.5 min.", "r²SCAN single point with band energies, 2 runs (cell with vacuum): 53 s (24 atoms, 42 k-points, bands at 33 k-points) and 1.7 min (40 atoms, 24 k-points, bands at 29 k-points) on 16 vCPUs (Intel Xeon).", "r²SCAN single point with band energies, 2 runs (4 atoms, bands at 1 k-point): 7 s (288 k-points) and 10 s (243 k-points) on 4 vCPUs (Intel Xeon).", "HSE06 single point with band energies (4 atoms, 243 k-points, bands at 2 k-points): 10 s on 16 vCPUs (AMD EPYC).", "HSE06 single point, 3 runs (cell with vacuum): from 42 s (16 atoms, 16 k-points) to 53 s (20 atoms, 25 k-points) on 16 vCPUs (Intel Xeon), summing to 2.3 min.", "Together these used 8.8 vCPU-hours.", "These runs were for 7 cuts of its faces together."]}}